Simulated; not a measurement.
{"formula": "Tl2GeSe3", "space_group": "P-1", "property": "relaxed structure and formation energy", "method": {"name": "r²SCAN+rVV10", "program": "our DFT code", "known_error": "On compounds with a large volume per atom in our tests, it missed measured formation enthalpies by 0.06 eV per atom and volumes by 1.7% on average. Its competing phases and elements may have used any of our builds. Put on one zero, their energies agreed within 0.13 meV per atom in nine of ten, but about one magnetic run in fifty ended in another state."}, "notes": ["A learned potential took the relaxation's first steps, and DFT finished it. No distortion of lower symmetry was looked for, except any that an order of spins or orbitals brings, so the crystal may be unstable against one.", "The values with spin–orbit coupling rest on a further run, with no atom moved. All the others leave it out. In our tests on six compounds, our DFT code and VASP differed by 0.01 eV per atom on average in the coupling's effect on the formation energy.", "The hull is built from a list of measured and predicted phases of these elements, in the same method. Most of those were relaxed by a learned potential and then loosely by DFT, which in a few left the potential's cell as it was.", "Without spin–orbit coupling, which lowers free atoms of Tl, Pb, Bi and Po, the cohesive energy is too high.", "A label such as Tl1 counts that element's sites, in the structure's order.", "The formation energy is relative to hcp Tl, diamond Ge and trigonal Se.", "Our list of phases has no other structure of this formula, so none was compared.", "The gap in r²SCAN+rVV10 is typically 20 to 30% too narrow, by our tests."], "values": {"formation_energy_eV_per_atom": -0.432, "energy_above_hull_meV_per_atom": 0, "cohesive_energy_eV_per_atom": 3.24, "band_gap_eV": 1.24, "gap_is_direct": false, "least_direct_gap_eV": 1.41, "density_g_per_cm3": 6.86, "volume_Å3_per_atom": 29.0, "magnetic_order": "none", "formation_energy_with_spin_orbit_eV_per_atom": -0.385, "band_gap_with_spin_orbit_eV": 1.2, "least_direct_gap_with_spin_orbit_eV": 1.33, "dimensions_of_bonding": 3, "is_polar": false, "nearest_neighbours_Å": {"Ge–Se": 2.31, "Tl–Se": 3.08}, "neighbours": {"Tl1": "6 Se at 3.17 to 3.62 Å [2 more Se at 3.82 to 3.84 Å]", "Tl2": "7 Se at 3.08 to 3.68 Å and 1 Ge at 3.67 Å", "Ge": "4 Se at 2.31 to 2.42 Å [GeSe₄ tetrahedron, angles 96 to 117°]", "Se1": "2 Ge at 2.41 and 2.42 Å (84° apart) and 4 Tl at 3.52 to 3.68 Å", "Se2": "1 Ge at 2.31 Å and 5 Tl at 3.22 to 3.58 Å", "Se3": "1 Ge at 2.32 Å and 4 Tl at 3.08 to 3.36 Å"}, "shortest_distances_of_other_pairs_Å": {"Ge–Ge": 3.23, "Tl–Tl": 3.97}, "lowest_mixture_of_other_formulas": [{"formula": "Tl4GeSe4", "space_group": "C2/c", "share_of_atoms": 0.5, "formation_energy_eV_per_atom": -0.457, "structure_is_from": "the Materials Project"}, {"formula": "Tl2Ge2Se5", "space_group": "C2/c", "share_of_atoms": 0.5, "formation_energy_eV_per_atom": -0.403, "structure_is_from": "the Materials Project"}], "energy_above_that_mixture_meV_per_atom": -2}, "measured": ["Measured: band gap 1.7 eV (triclinic).", "Measured: density 6.81 g/cm³ (triclinic, X-ray density)."], "structure": {"cell": {"a": 6.893, "b": 6.885, "c": 8.728, "alpha": 91.09, "beta": 110.97, "gamma": 113.61}, "sites": [["Tl", "2i", 0.1126, 0.4422, 0.3322], ["Tl", "2i", 0.2503, 0.1778, 0.8938], ["Ge", "2i", 0.4318, 0.0483, 0.3126], ["Se", "2i", 0.2245, 0.9656, 0.4932], ["Se", "2i", 0.2357, 0.7755, 0.0794], ["Se", "2i", 0.4842, 0.6025, 0.7353]], "relaxed_in": "r²SCAN+rVV10", "before_relaxation": {"source": "a calculated one from the Materials Project", "space_group": "P-1", "cell": {"a": 7.013, "b": 7.066, "c": 8.834, "alpha": 90.34, "beta": 111.23, "gamma": 114.18}, "sites": [["Tl", "2i", 0.1206, 0.4457, 0.3304], ["Tl", "2i", 0.2612, 0.1751, 0.8948], ["Ge", "2i", 0.4311, 0.0476, 0.3145], ["Se", "2i", 0.2251, 0.9588, 0.4922], ["Se", "2i", 0.2427, 0.7814, 0.0851], ["Se", "2i", 0.4889, 0.6115, 0.7362]]}}, "notes_on_the_results": {"notes": ["Through its 6 Se, Tl1 shares edges with 8 Tl and 2 Ge, and corners with 4 Tl (Tl–Se–Tl 103 to 164°) and 4 Ge. Through its 7 Se, Tl2 shares edges with 9 Tl and 3 Ge, and corners with 6 Tl and 3 Ge. Through its 4 Se, Ge shares edges with 5 Tl and 1 Ge, and corners with 7 Tl.", "No moments survive from a start with parallel spins.", "The band gap is indirect, from a point near k = (0.57, −0.3, 0.03) to a point near k = (0, 0.2, −0.53). The least direct gap lies at a point near k = (−0.54, 0.45, 0.02). Here k is in the reciprocal axes of the conventional cell."]}, "run_times": {"relaxation_and_ground_state": ["Our DFT code, r²SCAN+rVV10 single point, 2 runs (12 atoms): 6 s (3×3×3 k-mesh) and 26 s (36 k-points, spin-polarised) on 4 vCPUs.", "Our DFT code, r²SCAN+rVV10 relaxation (12 atoms, 36 k-points, 9 steps): 44 s on 4 vCPUs (Intel Xeon 6975P-C).", "Our DFT code, r²SCAN+rVV10 relaxation (12 atoms, 120 k-points, 2 steps): 3 s on one H100 GPU.", "Our DFT code, r²SCAN+rVV10 single point with band energies (12 atoms, 36 k-points, bands at 106 k-points): 9 s on 16 vCPUs (AMD EPYC).", "Our DFT code, r²SCAN+rVV10 single point with band energies, 2 runs (12 atoms, 36 k-points): 22 s (bands at 68 k-points) and 45 s (bands at 75 k-points) on 4 vCPUs (Intel Xeon).", "Our DFT code, r²SCAN+rVV10+SOC single point with band energies (12 atoms, 3×3×3 k-mesh, bands at 14 k-points): 3 s on one H100 GPU.", "Together these used 12 vCPU-minutes and 7 s of an H100."]}}